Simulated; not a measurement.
{"formula": "CsErSiS4", "space_group": "P2_12_12_1", "property": "band gap", "method": {"name": "HSE06, without phonons or spin–orbit coupling", "program": "our DFT code", "known_error": "In our tests on six semiconductors with 4f electrons in the core, HSE06's gap was narrower than the measured one, mostly an edge of absorption, by 0.35 eV on average and by up to 0.6."}, "notes": ["HSE06's band edges were sought on its k-mesh, at points where the ground state's bands lie at or near their edges, and where its own levels pointed to a narrower gap. So a place that symmetry doesn't fix is usually taken from those bands, and is only rough.", "Real 4f levels can lie within the gap, and absorb light below it.", "Coordinates of k are in the reciprocal axes of the conventional cell.", "The remaining notes are on the crystal's structure and ground state.", "Er is calculated as trivalent, with its 4f electrons held in the core, so their moment and levels are left out. Its PAW file is pslibrary's, regenerated with an added f projector that was set by agreement with VASP."], "structure": {"cell": {"a": 6.267, "b": 6.633, "c": 17.537}, "sites": [["Cs", "4a", 0.001, 0.0102, 0.0309], ["Er", "4a", 0.2078, 0.5186, 0.7281], ["Si", "4a", 0.2098, 0.0205, 0.3324], ["S", "4a", 0.0571, 0.5155, 0.0955], ["S", "4a", 0.0641, 0.7465, 0.8528], ["S", "4a", 0.1021, 0.2459, 0.8437], ["S", "4a", 0.1055, 0.0769, 0.2196]], "relaxed_in": "r²SCAN+rVV10", "starting_structure": "a measured one from the Crystallography Open Database"}, "values": {"band_gap_eV": 3.97, "gap_type": "indirect", "valence_top_at": "near k = (0.33, 0, 0)", "conduction_bottom_at": "zone-boundary point k = (0.5, 0, 0.5)", "least_direct_gap_eV": 4.0, "least_direct_gap_at": "zone-boundary point k = (0.5, 0, 0.5)"}, "ground_state": {"method": "r²SCAN+rVV10", "program": "our DFT code", "energy_above_hull_meV_per_atom": 0, "band_gap_eV": 3.3, "magnetic_order_without_4f_moments": "none"}, "notes_on_the_results": {"notes": ["At their nearest, the two edges' k-points lie 0.24 Å⁻¹ apart."]}, "run_times": {"this_property": ["Our DFT code, HSE06 single point with band energies (28 atoms, 8 k-points, bands at 5 k-points): 2.7 min on 32 vCPUs (AMD EPYC)."]}}